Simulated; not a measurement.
{"film": "amorphous InGaZnO₄ (cooled at 270 K/ps)", "defect": "one added H", "method": "Plane-wave PAW DFT in VASP 6.6.1, with the potentials In_d, Ga_d_GW, Zn, O and H, at 450 eV, in a periodic amorphous cell of about 72 metal atoms, made self-consistent at the one k-point (¼, ¼, ¼). Each run begins with a rough one in PBEsol, which in a charged cell gives a BRMIX warning, as it starts from neutral atoms. Every run is a single point at a structure that r²SCAN relaxed in our DFT code, in a cell that a learned potential had quenched. A defect's structure is a minimum from a search about one site. It needn't be the lowest there, nor its charge the stable one. The cell has one defect for about 100 O, and a uniform background cancels any charge. Its O are matched to the perfect film's by the least movement, which also names any vacant site, and a distance from the defect is from the nearest of that site and its H. r²SCAN and LAK are meta-GGAs, and HSE06 is a screened hybrid. A quadrupole coupling, as NMR sees it, is C_Q = eQV_zz/h, where V_zz is the largest principal value in size of the electric field gradient at the nucleus, with the atoms at rest and no spin. η is that tensor's asymmetry, from 0 to 1, and near 1 the sign of C_Q means little. Q is 2.85783 for ²H, −25.58 for ¹⁷O, 772 for ¹¹⁵In, 107 for ⁷¹Ga and 122 for ⁶⁷Zn, in mb (Pyykkö, Mol. Phys. 116, 1328, 2018), the last good to 8%. The cores are frozen, so their polarisation is left out. The atoms described are any H, any hydroxyl's O, the nearest metal to any H on metal and, where electrons are trapped, the nearby metal or pair of metals whose spheres gain most s electrons in r²SCAN. Beside an H, those must also match the metals that hold the electrons in our DFT code. If that leaves no O or no metal, the most changed one is added, which is that within 4 Å whose 1s level the defect moves most, up or down. In, Ga and Zn count as bonded to O within 2.65, 2.35 and 2.5 Å, and to H within 2.45, 2.2 and 2.25, and H to O within 1.3.", "film's_making": "The film is modelled by 8 cubic, periodic and stoichiometric cells of 168 atoms, with no surface and no hydrogen of their own. A learned potential cooled each from a melt, at 270 K/ps from 1,900 to 700 K, at no pressure. r²SCAN relaxed the cells to zero pressure, though a cube keeps a shear stress of about 1 GPa, and aged them: it put a vacancy (neutral, and +2) or a proton at each O, or a hydride beside each metal atom, relaxed, undid that and relaxed again, and kept any form that was over 0.04 eV lower with no O–O or metal–metal bond. A wider search can still find lower ones. A sputtered or ALD film isn't made so, and its structure may differ.", "known_errors": "Against PySCF's r²SCAN with all electrons in 11 small molecules, the gradients at In, Ga and Zn were on average 10 to 12% too small with the usual potentials, and 2 to 4% with semicore ones, which free the next s and p shells. With either they were about 4% too small at O, and 3% too large at H. In four cells of amorphous InGaZnO₄, semicore potentials raised In's by 10%, Ga's by 9% and Zn's by 4%. No value here is corrected for that. In five defects' cells with the usual potentials, a cutoff of 600 eV or four k-points moved an element's in r²SCAN by under 1% on average. No larger cell was tried, and no second code has repeated a film.", "lab_check": "Against seven measured couplings of Zn, Ga and O in crystalline oxides and hydroxides, r²SCAN's median miss was 20%, which misses our bar of 15%, LAK's 20% and HSE06's 18%. r²SCAN's were 20 to 26% too small at three Ga, 43% at the one Zn, and up to 17% too large at three O. With semicore potentials, which we tried afterwards, its median miss was 18%. We found none at In or H, or in a film.", "series": "Quadrupole couplings: added H atoms in amorphous InGaZnO₄ (cooled at 270 K/ps)", "cell": {"name": "cell 8, site 125", "atoms_with_no_defect": "In24 Ga24 Zn24 O96", "side_Å": 12.96, "film's_density_g/cm³": 5.75}, "charge": "+1", "hydrogen_is": "a hydroxyl", "atoms_within_4_Å_of_the_defect_or_described_below,_by_their_numbers_in_this_cell,_xyz_in_Å": "H 168: 0.00 0.00 0.00; O 161: -0.38 -0.21 -0.90; O 109: 1.08 0.55 1.25; Ga 43: 1.06 -0.92 -1.87; Ga 25: 2.24 -0.88 1.20; Zn 70: -1.77 1.47 -1.47; O 79: 2.27 -1.41 -0.63; In 20: -2.20 -1.51 -0.75; O 101: -1.50 -2.11 1.09; Zn 62: 2.34 1.92 0.24; O 125: -3.06 0.42 -0.31; In 7: 0.14 1.82 2.69; O 138: 1.53 2.74 -1.45; O 164: -1.40 3.19 -0.62; O 72: -1.00 1.26 -3.24; O 134: 0.71 3.37 1.20; O 86: 1.85 0.13 -3.20; O 75: 2.02 -2.61 1.75; Zn 68: -3.15 1.80 1.01; O 157: 0.70 -2.40 -2.85; Ga 30: 0.30 3.82 -0.56; Zn 63: -1.60 -2.01 2.98; O 148: -1.96 2.14 2.69", "nuclei": [{"nucleus": "²H of atom 168", "is": "a hydroxyl's H", "neighbours_(and_how_many_O_each_metal_has)": "nearest O at 1.001 and 1.74 Å; its O has Ga at 1.88 Å (4 O), In at 2.24 Å (6 O), Zn at 2.25 Å (5 O)", "C_Q_MHz": {"r²SCAN": 0.195, "LAK": 0.193, "HSE06": 0.195}, "η": {"r²SCAN": 0.1, "LAK": 0.11, "HSE06": 0.1}}, {"nucleus": "¹⁷O of atom 161", "is": "a hydroxyl's O", "neighbours_(and_how_many_O_each_metal_has)": "Ga at 1.88 Å (4 O), In at 2.24 Å (6 O), Zn at 2.25 Å (5 O); H at 1.001 Å", "from_the_defect_Å": 1.0, "in_the_perfect_film": "Ga at 1.79 Å (4 O), Zn at 2.01 Å (5 O), In at 2.06 Å (6 O)", "moved_from_there_Å": 0.26, "in_the_perfect_film_in_r²SCAN": {"C_Q_MHz": 5.66, "η": 0.52}, "C_Q_MHz": {"r²SCAN": 4.7, "LAK": -4.81, "HSE06": 4.83}, "η": {"r²SCAN": 0.95, "LAK": 0.93, "HSE06": 0.92}}, {"nucleus": "⁷¹Ga of atom 43", "is": "the most changed metal within 4 Å", "neighbours": "O at 1.80, 1.81, 1.87 and 1.88 Å; nearest metal Zn at 2.91 Å", "from_the_defect_Å": 2.34, "in_the_perfect_film": "O at 1.79, 1.83, 1.84 and 1.90 Å; nearest metal Zn at 2.92 Å", "moved_from_there_Å": 0.11, "in_the_perfect_film_in_r²SCAN": {"C_Q_MHz": 14.7, "η": 0.97}, "C_Q_MHz": {"r²SCAN": -10.4, "LAK": -10.3, "HSE06": -10.7}, "η": {"r²SCAN": 0.51, "LAK": 0.52, "HSE06": 0.49}}], "other_atoms_within_4_Å": {"columns": "the atom (and its neighbours), its distance from the defect in Å, C_Q in MHz in the perfect film in r²SCAN, the same here in r²SCAN, LAK and HSE06, and η here in r²SCAN", "rows": ["O 109 (InGaZn) 1.74 6.08 -4.02 -3.73 -4.27 0.83", "Ga 25 (4 O) 2.69 -20.0 18.4 18.5 19.1 0.78", "Zn 70 (5 O) 2.73 19.9 17.5 18.0 18.1 0.76", "O 79 (Ga2Zn) 2.75 3.38 3.69 3.43 3.84 0.89", "In 20 (6 O) 2.77 220 -201 -199 -214 0.34", "O 101 (In2Zn) 2.81 5.05 4.96 4.52 5.24 0.79", "Zn 62 (5 O) 3.03 21.3 21.6 22.0 21.7 0.56", "O 125 (InZn3) 3.10 3.57 3.55 3.27 3.71 0.30", "In 7 (5 O) 3.25 190 188 184 199 0.83", "O 138 (InGaZn2) 3.45 1.81 1.72 1.54 1.89 0.53", "O 164 (Ga2Zn) 3.54 5.07 5.03 4.76 5.17 0.19", "O 72 (InZn3) 3.61 2.59 2.57 2.43 2.65 0.59", "O 134 (InGa2Zn) 3.65 3.43 3.35 3.07 3.52 0.77", "O 86 (In2GaZn) 3.70 1.23 -1.53 -1.51 -1.58 0.63", "O 75 (Ga2Zn) 3.74 4.25 4.24 4.00 4.32 0.74", "Zn 68 (4 O) 3.77 -29.2 -25.7 -26.0 -26.9 0.81", "O 157 (InGaZn) 3.79 3.26 3.91 3.62 4.11 0.69", "Ga 30 (4 O) 3.87 -13.2 -13.6 -13.6 -14.2 0.88", "Zn 63 (4 O) 3.94 -26.5 -24.6 -24.8 -25.5 0.48", "O 148 (InGaZn2) 3.96 -3.14 -3.04 -2.86 -3.23 0.51"]}, "run_times": ["r²SCAN ground state, with core levels and field gradients, in VASP, 2 runs (168 to 169 atoms): 689 to 765 s each on 16 vCPUs (AMD EPYC, Intel Xeon).", "LAK ground state, with core levels and field gradients, in VASP (169 atoms): 779 s on 16 vCPUs (Intel Xeon).", "HSE06 ground state, with core levels and field gradients, in VASP (169 atoms): 3,930 s on 16 vCPUs (AMD EPYC)."]}